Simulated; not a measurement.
{"formula": "NiV2O6", "space_group": "P-1", "property": "lattice thermal conductivity", "of": {"temperature_K": 300}, "method": {"name": "the phonons' Boltzmann equation with three-phonon, four-phonon and isotope scattering but none by spins, and wave-like tunnelling between branches, on forces from r²SCAN+U", "program": "The DFT code, phono3py 4.13 and FourPhonon 1.3, with our own scripts for the force constants", "known_error": "In our test of r²SCAN near 300 K on 44 crystals that are bonded in three dimensions, it lay typically 13% above single crystals' measured values and 50% above polycrystals', and one in ten was off by a factor of 2. None of those was a metal or a magnet, or held hydrogen."}, "notes": ["The conductivity is a mean over directions, for the perfect lattice as it is at 0 K, whether or not that survives to this temperature.", "The force constants were fitted to the forces in 142 randomly displaced supercells, with Born charges found by perturbation theory with PBEsol+U, on the crystal as relaxed in that, with a U of 6.2 eV on Ni and 2.4 eV on V.", "The forces are those of the ferromagnetic state that was calculated, at 0 K. Heat that the spins carry is left out, and so is their scattering of phonons. That scattering would lower the lattice's part, above all where the spins are disordered. In our test at 300 K, MnF₂, MnO and MnTe, and NiO and Fe₂O₃ with a U, came out at 0.7 to 1.4 times their measured conductivities, but Cr₂O₃ at 3.4 times.", "The strongest bonds set the cubic forces' share, which says little of a loosely held atom.", "The carriers' medians are weighted by the heat that each mode carries, and that of the free path needn't be the product of the other two. These medians follow whichever modes still carry the heat, so more scattering can raise them.", "Branches are counted from the lowest at each wavevector.", "The phonons' mesh has 225 wavevectors, and a listed mode's share of the heat is that of all its equivalent wavevectors together. The modes nearest Γ also stand for the longer waves that the mesh misses, so their shares, and those of the lowest frequencies, depend on the mesh.", "Tunnelling between branches is in the conductivity, and is left out of the shares of the heat and of the medians.", "The grains' walls are taken to scatter every phonon. The values by axis within one grain have the bulk crystal's tunnelling.", "An element's sites are numbered in the order in which the structure lists them.", "The heat capacity and the diffusivity too are the vibrations' alone.", "Wavevectors q are in the reciprocal axes of the conventional cell.", "The remaining notes are on the crystal's structure and ground state.", "In our tests on oxides of divalent Mn or Ni, the gap in r²SCAN with a U was mostly too narrow, by up to 1.8 eV.", "r²SCAN+U can choose the wrong magnetic order, or give one to a crystal that really has none."], "caution": "The crystal's structure or ground state is in some doubt; see the notes after the results.", "structure": {"cell": {"a": 4.793, "b": 7.143, "c": 8.793, "alpha": 102.14, "beta": 90.19, "gamma": 94.39}, "sites": [["Ni", "1a", 0, 0, 0], ["Ni", "2i", 0.0081, 0.0132, 0.6671], ["V", "2i", 0.1176, 0.5829, 0.7632], ["V", "2i", 0.4529, 0.7152, 0.107], ["V", "2i", 0.4546, 0.7146, 0.4688], ["O", "2i", 0.111, 0.8236, 0.8013], ["O", "2i", 0.1701, 0.8476, 0.1402], ["O", "2i", 0.1692, 0.8458, 0.4807], ["O", "2i", 0.2077, 0.5251, 0.2541], ["O", "2i", 0.2949, 0.5238, 0.5852], ["O", "2i", 0.2948, 0.526, 0.9225], ["O", "2i", 0.3442, 0.1662, 0.3913], ["O", "2i", 0.3457, 0.1649, 0.9913], ["O", "2i", 0.3654, 0.2114, 0.7001]], "relaxed_in": "r²SCAN+U (U = 2.4 eV on Ni and 1 eV on V)", "starting_structure": "a measured one from the Crystallography Open Database"}, "values": {"conductivity_W_per_m_K": 5.8, "conductivity_by_axis_W_per_m_K": {"a": 6.2, "b": 5.5, "c": 5.9}, "principal_conductivities_W_per_m_K": [4.7, 5.9, 6.8], "isotopically_pure_conductivity_W_per_m_K": 5.8, "conductivity_in_100_nm_grains_W_per_m_K": 4.2, "conductivity_by_axis_within_one_100_nm_grain_W_per_m_K": {"a": 4.5, "b": 3.9, "c": 4.3}, "frequency_below_which_heat_is_carried_in_100_nm_grains_cm-1": {"50%": 88, "90%": 240}, "percent_of_heat_by_the_lowest_three_branches_in_100_nm_grains": 65, "lattice_thermal_diffusivity_mm2_per_s": 2.1, "isochoric_heat_capacity_MJ_per_m3_K": 2.75, "heat_carriers": {"median_free_path_nm": 33, "median_speed_km_per_s": 3.6, "median_lifetime_ps": 7.5, "percent_of_heat_capacity_that_carries_half_the_heat": 0.74}, "frequency_below_which_heat_is_carried_cm-1": {"50%": 73, "90%": 200}, "percent_of_heat_by_frequency_cm-1": {"0 to 50": 23, "50 to 100": 47, "100 to 150": 15, "150 to 200": 5, "200 to 250": 3, "250 to 300": 2, "300 to 350": 1, "over 350": 4}, "percent_of_heat_by_branch": {"1": 24, "2": 30, "3": 21, "4": 4, "5": 3, "6": 2, "7 to 81": 17}, "modes_that_carry_the_most_heat": [{"branch": 2, "at": "q = (0, 0, 1/5)", "equivalent_wavevectors": 2, "frequency_cm-1": 34, "speed_km_per_s": 4.5, "lifetime_ps": 42, "percent_of_heat": 3.3}, {"branch": 3, "at": "q = (0, 0, 1/5)", "equivalent_wavevectors": 2, "frequency_cm-1": 50, "speed_km_per_s": 6.3, "lifetime_ps": 20, "percent_of_heat": 3.1}, {"branch": 1, "at": "q = (1/9, −1/5, 0)", "equivalent_wavevectors": 2, "frequency_cm-1": 43, "speed_km_per_s": 3.7, "lifetime_ps": 54, "percent_of_heat": 3.0}, {"branch": 3, "at": "q = (0, 1/5, 0)", "equivalent_wavevectors": 2, "frequency_cm-1": 64, "speed_km_per_s": 6.5, "lifetime_ps": 14, "percent_of_heat": 3.0}, {"branch": 3, "at": "q = (1/9, 0, 0)", "equivalent_wavevectors": 2, "frequency_cm-1": 51, "speed_km_per_s": 6.4, "lifetime_ps": 17, "percent_of_heat": 2.7}, {"branch": 2, "at": "q = (1/9, 0, 0)", "equivalent_wavevectors": 2, "frequency_cm-1": 30, "speed_km_per_s": 4.0, "lifetime_ps": 31, "percent_of_heat": 2.0}, {"branch": 2, "at": "q = (0, 1/5, 0)", "equivalent_wavevectors": 2, "frequency_cm-1": 37, "speed_km_per_s": 3.9, "lifetime_ps": 22, "percent_of_heat": 1.7}, {"branch": 2, "at": "q = (0, 1/5, −1/5)", "equivalent_wavevectors": 2, "frequency_cm-1": 42, "speed_km_per_s": 3.8, "lifetime_ps": 27, "percent_of_heat": 1.7}], "heat_capacity_weighted_anharmonic_linewidth_percent_of_frequency": 1.7, "cubic_forces_at_classical_thermal_displacements_percent_of_harmonic": 15, "four_phonon_percent_of_heat_carrying_phonons_scattering": 5, "tunnelling_percent_of_conductivity": 9}, "ground_state": {"method": "r²SCAN+U", "program": "dft", "energy_above_hull_meV_per_atom": 0, "magnetic_order": "ferromagnetic", "kind_of_order_is_decided_in_this_method": false}, "notes_on_the_results": {"notes": ["The direction of the lowest principal value lies 32° from the normal to a and c.", "The conductivity would be 5% higher without four-phonon scattering, and unchanged in the relaxation-time approximation.", "Our own correction for the longest sound waves, which phono3py's mesh samples poorly, gives 15% of the conductivity.", "Tunnelling isn't calculated again for the mean values without four-phonon scattering, with one isotope of each element and in grains, but is held at 0.53 W/(m K).", "By the fitted force constants, the lowest optical mode at Γ is 110 cm⁻¹, with 36% of its kinetic energy on V (19% on V2 and 15% on V3), 35% on Ni (22% on Ni1 and 13% on Ni2) and 29% on O; and the lowest mode of the waves that double the cell, at q = (0, 0, 1/2), is 65 cm⁻¹, with 37% of its kinetic energy on V (25% on V3 and 12% on V1), 36% on O and 27% on Ni (27% on Ni2).", "A separate calculation of its harmonic spectrum, by frozen waves, found no imaginary mode at its own wavevectors.", "The remaining notes are on the crystal's structure and ground state.", "The magnetic order is undecided, since the lowest states are too close to rank with confidence.", "The gap depends on the order: in r²SCAN+U and on the same k-points, another state, with opposed spins and no net moment, has a gap that is 0.09 eV wider."]}, "run_times": {"this_property": ["Drawing of randomly displaced supercells: 6 s on 4 vCPUs (AMD EPYC).", "r²SCAN+U single point, 93 runs (spin-polarised): from 16 s (81 atoms, 4 k-points) to 5.2 min (135 atoms, 6 k-points) on 16 vCPUs, summing to 83 min.", "r²SCAN+U single point, 48 runs (spin-polarised): from 41 s (81 atoms, 4 k-points) to 10 min (108 atoms, 6 k-points) on 4 vCPUs, summing to 2.2 h.", "r²SCAN+U single point, 5 runs (spin-polarised): from 4 s (81 atoms, 2×2×2 k-mesh) to 5 s (135 atoms, 6 k-points) on one H100 GPU, summing to 25 s.", "PBEsol+U single point (27 atoms, 36 k-points, spin-polarised): 8 s on 16 vCPUs (AMD EPYC).", "PBEsol+U single point (27 atoms, 160 k-points, spin-polarised): 76 s on 4 vCPUs (Intel Xeon 6975P-C).", "PBEsol+U relaxation (27 atoms, 36 k-points, spin-polarised, 6 steps): 53 s on 4 vCPUs (Intel Xeon 6975P-C).", "PBEsol+U single point with band energies (27 atoms, 160 k-points, bands at 130 k-points, spin-polarised): 3.2 min on 4 vCPUs (Intel Xeon Platinum 8488C).", "PBEsol+U single point with band energies, 2 runs (27 atoms, 160 k-points, spin-polarised): 42 s (bands at 51 k-points) and 54 s (bands at 30 k-points) on 16 vCPUs.", "PBEsol+U DFPT permittivity and Born charges with their ground state (27 atoms, 60 k-points, 160-point k-mesh for the field's response in a reduced basis, spin-polarised): 6.7 min on 32 vCPUs (AMD EPYC).", "phono3py and FourPhonon, phonon Boltzmann transport with three-phonon scattering and randomly sampled four-phonon processes, after a fit of force constants to given forces (27 atoms, 225 three-phonon q-points): 26 min on 16 vCPUs (AMD EPYC).", "Together these used 42 vCPU-hours and 25 s of an H100."]}}